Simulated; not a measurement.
{"formula": "LaGaO3", "space_group": "Pnma", "property": "point defect", "of": {"defect": "interstitial H"}, "method": {"name": "DD-RSH-CAM supercell at one k-point, with the atoms held where r²SCAN left them after a search in PBEsol, and corrected for its size", "program": "VASP 6.6.1, with our DFT code for the band gap and the permittivities, and pydefect 0.10.1 for the correction", "known_error": "Hydrogen's levels were 0.13 eV from measured ones on average in eight semiconductors, though in wide gaps it came out deep where a shallow state is also seen."}, "notes": ["Charges from +1 to −1 were calculated, in a supercell of 80 atoms whose images lie 11.0 Å apart. There, at one mean-value k-point, away from Γ, VASP relaxed twelve defect structures with PBEsol, and then, with r²SCAN, the best at each charge that the defect held. A relaxation stops, often at its first step in the second functional, once it is predicted to gain under 4 meV more in the first or 8 meV in the second, and that gain is counted. One that runs out of steps may have up to 50 meV left. The size correction (after Kumagai and Oba) uses a static permittivity of 25 to 31 by axis.", "VASP then ran DD-RSH-CAM on four of the defect's structures and on the perfect cell, with the atoms held. Those are the states that were stable in r²SCAN or might become so, and the hybrid hasn't tested any other charge. The valence-band top is the perfect cell's highest level, moved by r²SCAN's step from its k-point to the true top, and the gap of 6.5 eV is DD-RSH-CAM's by our DFT code. DD-RSH-CAM's share of exact exchange falls from 100% at short range to 22% at long range, which is the inverse of the crystal's electronic permittivity, and is half way between at 0.3 Å.", "Only its likeliest places were calculated, so a lower one may have been missed. Only the nearest neighbours are listed, so longer bonds may be left out.", "In our tests on nine oxides of Zn, Cd or main-group metals, DD-RSH-CAM's gap was always wider than the measured one, by 0.7 eV on average. So this gap may be too wide, and levels may lie nearer one edge or both than is given.", "The remaining notes are on the crystal's structure and ground state.", "The gap in r²SCAN is typically 20 to 30% too narrow, by our tests."], "structure": {"cell": {"a": 5.501, "b": 7.782, "c": 5.523}, "sites": [["La", "4c", 0.0203, 0.25, 0.4947], ["Ga", "4a", 0, 0, 0], ["O", "4c", -0.0086, 0.25, 0.9307], ["O", "8d", 0.2262, 0.5371, 0.7267]], "relaxed_in": "r²SCAN", "starting_structure": "a measured one from the Crystallography Open Database"}, "values": {"host_band_gap_eV": 6.47, "stable_charges": [1, -1], "transition_levels": [{"charges": "+1/-1", "above_valence_band_eV": 5.01, "below_conduction_band_eV": 1.47}]}, "ground_state": {"method": "r²SCAN", "program": "our DFT code", "energy_above_hull_meV_per_atom": 0, "magnetic_order": "none"}, "notes_on_the_results": {"notes": ["As the Fermi level rises through the gap, the defect's charge goes from +1 to −1. (+1/−1) lies 5.01 eV above the valence-band top and 1.47 eV below the conduction-band bottom. It takes more than one electron at once (negative U), and there the charge 0 lies 1.05 eV higher.", "Counting from the valence-band top, the study from r²SCAN's energies, in HSE06's gap of 5.4 eV, has (+1/−1) at 4.16 eV. That puts (+1/−1) 1.26 eV below HSE06's conduction-band bottom.", "At a charge of +1, it has 1 O at 0.97 Å. At a charge of −1, it has 1 Ga at 1.87 Å, 2 O at 2.08 Å and 2 La at 2.15 Å."]}, "run_times": {"this_property": ["Our DFT code, r²SCAN DFPT permittivity and Born charges with their ground state (20 atoms, 36 k-points, further k-points of its own for the field's response): 10 s on 16 vCPUs (AMD EPYC).", "Our DFT code, RPA@r²SCAN dielectric matrix at one q-point with its ground state (20 atoms, 2 k-points, 986 empty bands, 150 eV screening cutoff): 18 s on 16 vCPUs (AMD EPYC).", "Our DFT code, DD-RSH-CAM single point (20 atoms, 24 k-points): 72 s on 16 vCPUs (Intel Xeon).", "Our DFT code, DD-RSH-CAM's screened stand-in single point with band energies (20 atoms, 24 k-points, bands at 4 k-points): 4.3 min on 16 vCPUs (AMD EPYC).", "Our DFT code, r²SCAN single point (20 atoms, 36 k-points): 8 s on 4 vCPUs (AMD EPYC).", "Our DFT code, HSE06 single point with band energies (20 atoms, 24 k-points, bands at 4 k-points): 86 s on 16 vCPUs (AMD EPYC).", "Our DFT code, r²SCAN single point with band energies (20 atoms, 72 k-points, bands at 4 k-points): 15 s on 4 vCPUs (AMD EPYC).", "Our DFT code, r²SCAN DFPT Γ-point phonons, permittivity and Born charges with their ground state (20 atoms, 36 k-points, further k-points of its own for the field's response): 46 s on 16 vCPUs (AMD EPYC).", "pydefect, finite-size charge corrections, 19 runs: 2 to 3 s each on 4 vCPUs, summing to 43 s.", "Its runs, timed or not, include those on the perfect crystal, and the semilocal search for the defect's structures."]}}